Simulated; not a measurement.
{"formula": "PtSbS4", "space_group": "C2/m", "property": "orbital make-up of the electronic states", "method": {"name": "r²SCAN+rVV10, with Löwdin's projections of the states", "program": "our DFT code", "known_error": "In our tests on 61 crystals, our DFT code and VASP agreed within 0.05 eV on a centre and 1 point on a share nine times in ten, but another choice of orbitals often changes a share by 10 to 60% of itself, and typically moves a centre by 0.1 eV, or by 0.3 for an early metal's d and 0.7 for a metal's p."}, "notes": ["Our DFT code projects the states on free atoms' orbitals, made orthogonal by Löwdin's method, and our own script averages over energy, so counts and shares are approximate.", "A shell's centre is the mean energy of the middle 80% of its filled states, over all its element's atoms, and its marks are the means around their 10% and 90% points. Its count includes its share of the bonds, so a formally empty shell has one too.", "Energies are from the Fermi level, and states are counted down to −12 eV, or −17 for Sb 5s, Sb 5p and S 3p. A shell may have gaps between its marks, so its centre is a mean and needn't be a level. Weight in a distant band can pull a mark far out, and the centre too.", "Densities of states are of both spins, and are converged to about 5%, except beside narrow peaks and in dips. Those at the Fermi level are averaged over about 0.1 eV, so beside a steep edge they take in its tail.", "The rest of the states lies in shells that aren't named, such as most elements' outer s, or in no orbital, as between the atoms. Most metals' empty p shells aren't projected on, so their neighbours' counts and shares take in part of that weight.", "These states are calculated without spin–orbit coupling, which would split Pt 5d and Sb 5p."], "values": {"filled_shells": {"Pt 5d": {"electrons_per_atom": 8.2, "centre_eV": -5.16, "lower_mark_eV": -7.0, "upper_mark_eV": -2.7}, "Sb 5s": {"electrons_per_atom": 1.7, "centre_eV": -9.85, "lower_mark_eV": -15.5, "upper_mark_eV": -2.1}, "Sb 5p": {"electrons_per_atom": 2.4, "centre_eV": null, "lower_mark_eV": null, "upper_mark_eV": -3.0}, "S 3p": {"electrons_per_atom": 4.4, "centre_eV": -4.14, "lower_mark_eV": -7.3, "upper_mark_eV": -1.8}}, "states_at_the_fermi_level_per_eV_per_atom": 0.65, "mean_states_per_eV_per_atom_in_ranges_from_the_fermi_level": {"−1.5 to 0 eV": 0.12, "−0.3 to 0 eV": 0.39, "0 to 0.3 eV": 0.54, "0 to 1.5 eV": 0.55}, "shares_at_the_fermi_level_percent": {"S 3p": 66, "Sb 5s": 18, "Pt 5d": 11, "Sb 5p": 2, "the rest": 4}, "states_at_the_fermi_level_per_eV_per_atom_of_its_element": {"Pt 5d": 0.41, "Sb 5s": 0.69, "Sb 5p": 0.059, "S 3p": 0.64}}, "structure": {"cell": {"a": 11.545, "b": 3.603, "c": 6.229, "beta": 100.82}, "sites": [["Pt", "2a", 0, 0, 0], ["Sb", "2d", 0, 0.5, 0.5], ["S", "4i", 0.1284, 0, 0.3496], ["S", "4i", 0.3814, 0, 0.0982]], "relaxed_in": "r²SCAN+rVV10", "starting_structure": "a calculated one from the Alexandria database"}, "ground_state": {"method": "r²SCAN+rVV10", "program": "our DFT code", "energy_above_hull_meV_per_atom": 77, "magnetic_order": "none"}, "notes_on_the_results": {"notes": ["Part of Sb 5p lies far down, among the s bands, which pull its lower mark down to −14.5 eV, and can pull its centre too, which comes out at −6.73 eV, so neither is given as a value.", "Within 1.5 eV of the Fermi level the density of states, per eV and atom and averaged over about 0.1 eV, is highest (0.98) at +0.90 eV. It stays above half of that from +0.53 to +1.23 eV. Unaveraged, it is under 0.002, as in a gap or a very light band, from about −1.38 to −0.63 eV."]}, "run_times": {"this_property": ["Our DFT code, r²SCAN+rVV10 single point with density of states (6 atoms, 600 k-points, 3,971-point k-mesh for the density of states): 24 s on 16 vCPUs (AMD EPYC)."]}}